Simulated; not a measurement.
{"formula": "KPb2NpO6", "space_group": "C2/m", "property": "Mössbauer parameters", "of": {"nucleus": "237Np"}, "method": {"name": "r²SCAN", "program": "dft", "known_error": "In our tests its isomer shifts missed 6 measured ones by 6 mm/s on average, of a range of 92."}, "notes": ["The parameters are for atoms at rest. They are calculated with harder PAW data than usual. Velocities are for the γ ray of 59.54 keV. The coupling is eQVzz, for the ground level's tabulated quadrupole moment Q of +3886 mb (Stone, IAEA, INDC(NDS)-0833, 2021).", "The isomer shift is against NpAl₂, from the density at the nucleus by a straight line that is fitted to the measured shifts of 6 sites. So few sites, of which only one is in a metal, make the known error itself unsure. The one of Np(VI) was missed by 16 mm/s when it was left out of the fit. We haven't compared this nucleus's calculated couplings with measured ones.", "Spin–orbit coupling is left out, which can move the gradients at and beside Pb and Np. In our tests it moved some heavy elements' by next to nothing, and Bi's in Bi₂Se₃ by over half.", "The remaining notes are on the crystal's structure and ground state.", "Where empty 5f levels set the gap, that in r²SCAN can be far narrower than a hybrid functional's, and we haven't tested it against measurement.", "With spin–orbit coupling a gap in r²SCAN is usually too narrow, so it needn't be nearer the real one than the gap without."], "structure": {"cell": {"a": 10.681, "b": 5.951, "c": 6.746, "beta": 122.19}, "sites": [["K", "2a", 0, 0, 0], ["Pb", "4i", 0.2456, 0, 0.6738], ["Np", "2d", 0, 0.5, 0.5], ["O", "4i", 0.322, 0, 0.2137], ["O", "8j", 0.0914, 0.2596, 0.3809]], "relaxed_in": "r²SCAN", "starting_structure": "a calculated one from the Alexandria database"}, "values": {"sites": {"Np": {"isomer_shift_mm_per_s": -81, "quadrupole_coupling_mm_per_s": 175.39, "Vzz_1e21_V_per_m2": 89.6, "asymmetry": 0.53, "Vzz_axis": "towards a neighbouring O"}}}, "ground_state": {"method": "r²SCAN", "program": "dft", "energy_above_hull_meV_per_atom": 82, "magnetic_order": "none"}, "notes_on_the_results": {"notes": ["The remaining notes are on the crystal's structure and ground state.", "The crystal's relaxation began in space group P1 with 10 atoms in the primitive cell, and ended within 0.03 Å of the higher symmetry of space group C2/m."]}, "run_times": {"this_property": ["r²SCAN single point with electric field gradients (10 atoms, 240 k-points, 800 eV cutoff): 37 s on 16 vCPUs (Intel Xeon)."]}}